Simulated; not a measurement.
{"formula": "C6H18MnN4Se3Sn", "space_group": "P-1", "property": "effective masses", "method": {"name": "r²SCAN+rVV10 without spin–orbit coupling or phonons, as the bare bands' conductivity masses, averaged over each edge's carriers at 300 K", "program": "The DFT code and BoltzTraP2 26.3.1", "known_error": "We have no test on magnets or on bands as narrow as its holes', whose masses depend strongly on the functional, and whose real carriers often hop as small polarons."}, "notes": ["A carrier's mass is the harmonic mean over directions.", "The distance to the next band is the least at one k-point, among the states within 0.1 eV of the edge.", "The moments are held in their order, which a real crystal may have lost at 300 K. Another order, even of nearly the same energy, can halve or double a heavy mass.", "Values are capped at 50 mₑ. A heavier mass is only rough, and the interpolation's noise can make it far too light.", "Coordinates of k are in the reciprocal axes of the conventional cell.", "The remaining notes are on the crystal's structure and ground state.", "Without a U, the gap in r²SCAN+rVV10 of a compound with moments on an open d shell can be several times too narrow.", "r²SCAN+rVV10 can choose the wrong magnetic order, or give one to a crystal that really has none."], "caution": "Some of these results are doubtful; see the notes after them.", "values": {"electron_mass_mₑ": 1.7, "electron_masses_by_direction_mₑ": {"at 6° from b": 0.62, "at 12° from a": 5.5, "at 2° from the normal to the ab plane": 45}, "electron_density_of_states_mass_mₑ": 3.3, "effective_density_of_conduction_states_at_300_K_per_cm3": 1.5e+20, "conduction_bottom_at": "zone-boundary point k = (0, 0, 0.5)", "distance_to_the_next_conduction_band_of_its_spin_eV": 0.12, "hole_mass_mₑ": 14, "hole_masses_by_direction_mₑ": {"along c": 5.0, "at 12° from the normal to the ac plane": "over 50", "at 20° from a": "over 50"}, "hole_density_of_states_mass_mₑ": 12, "effective_density_of_valence_states_at_300_K_per_cm3": 1e+21, "valence_top_at": "zone-boundary point k = (0, 0.5, 0)", "distance_to_the_next_valence_band_of_its_spin_eV": 0.17}, "structure": {"cell": {"a": 7.692, "b": 8.119, "c": 12.379, "alpha": 96.93, "beta": 105.54, "gamma": 107.49}, "sites": [["N", "2i", 0.0369, 0.1814, 0.2324], ["N", "2i", 0.2268, 0.8294, 0.643], ["N", "2i", 0.3333, 0.642, 0.8125], ["N", "2i", 0.3437, 0.1568, 0.795], ["H", "2i", 0.0206, 0.2481, 0.5054], ["H", "2i", 0.0249, 0.9518, 0.5899], ["H", "2i", 0.0665, 0.0666, 0.2277], ["H", "2i", 0.108, 0.2539, 0.1854], ["H", "2i", 0.1116, 0.4125, 0.3546], ["H", "2i", 0.1196, 0.554, 0.5923], ["H", "2i", 0.2107, 0.5339, 0.7957], ["H", "2i", 0.2531, 0.2815, 0.3984], ["H", "2i", 0.2302, 0.1989, 0.7941], ["H", "2i", 0.2557, 0.1908, 0.6264], ["H", "2i", 0.3013, 0.6569, 0.5349], ["H", "2i", 0.3519, 0.9724, 0.5333], ["H", "2i", 0.418, 0.5064, 0.6876], ["H", "2i", 0.4316, 0.6296, 0.8818], ["H", "2i", 0.4606, 0.2462, 0.8577], ["H", "2i", 0.4572, 0.2632, 0.2644], ["H", "2i", 0.5075, 0.2575, 0.6877], ["H", "2i", 0.5133, 0.9691, 0.6645], ["Mn", "2i", 0.2844, 0.896, 0.8439], ["Sn", "2i", 0.0999, 0.7088, 0.0974], ["C", "2i", 0.0283, 0.8177, 0.5859], ["C", "2i", 0.1068, 0.2762, 0.3532], ["C", "2i", 0.2569, 0.6619, 0.6122], ["C", "2i", 0.3712, 0.1567, 0.6809], ["C", "2i", 0.3723, 0.9789, 0.6254], ["C", "2i", 0.4013, 0.6335, 0.7121], ["Se", "2i", 0.0814, 0.7542, 0.2939], ["Se", "2i", 0.2349, 0.4567, 0.0574], ["Se", "2i", 0.2905, 0.9867, 0.0537]], "relaxed_in": "r²SCAN+rVV10", "starting_structure": "a measured one from the Crystallography Open Database"}, "ground_state": {"method": "r²SCAN+rVV10", "program": "dft", "energy_above_hull_meV_per_atom": 74, "magnetic_order": "antiferromagnetic"}, "notes_on_the_results": {"notes": ["Holes, whose edge lies at the zone-boundary point k = (0, 0.5, 0): 4.99 mₑ along c, 140 at 12° from the normal to the ac plane and 230 at 20° from a, with a harmonic mean of 14.2. Their density-of-states mass, with all bands and valleys, is 12.0 mₑ. At the edge's own wavevector, the next band of its spin lies 0.22 eV lower. Among the states within 0.1 eV of the edge, that vertical distance falls to about 0.17 eV.", "HSE06 puts the valence top at Γ, so the holes' masses may differ from these.", "The gap of these bands, 1.50 eV, is well under HSE06's, 2.51, so their edges may be other states than the real ones, or have other shapes."]}, "run_times": {"this_property": ["r²SCAN+rVV10 single point with band energies, 6 runs (66 atoms, 75 k-points, spin-polarised): from 1.8 min (bands at 2 k-points) to 7.1 min (bands at 260 k-points) on 16 vCPUs (AMD EPYC), summing to 31 min.", "BoltzTraP2, band interpolation and Boltzmann transport (66 atoms, 8 bands, 570 irreducible k-points): 8 s on 4 vCPUs (AMD EPYC).", "Together these used 8.3 vCPU-hours."]}}